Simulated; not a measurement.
{"formula": "ZnSe", "space_group": "F-43m", "property": "a dopant's or impurity's charge states, levels and formation energy", "of": {"defect": "Re on Zn's site"}, "series": ["Guests on Zn's site in ZnSe (F-43m)", "Re on Zn's site in different crystals"], "results": {"r²SCAN": {"method": {"name": "r²SCAN supercell at one k-point, searched from several starting structures in PBEsol, corrected for its size, and set against HSE06's band edges, with the energies of the states that are stable or nearly so from a larger supercell of 128 atoms", "program": "VASP 6.6.1 for the supercells and the alignment of the band edges, and our DFT code for the host's permittivities, gap in HSE06 and competing phases, with our own scripts for the search, the relaxations and the size correction", "known_error": "As it's run here, against 33 measured levels of 4d and 5d metals on a site (21 in Si or Ge), this method was 0.18 eV off on average, or 14% of the gap (35% at worst), and mostly too high, where guessing mid-gap is 26% off. Any that it didn't find in the gap (5) count as at its edge. That passed our mark. The tests of the method as it's run here weren't blind: the calculation, and our rules for which values count, were refined after results on those cases had been seen, though nothing was fitted to them. Formation energies were checked only for 8 interstitial 3d metals in Si, and were 0.43 eV (16%) from measured ones on average, and mostly too low.", "formation_energies": "They are VASP's, all raised by 0.02 eV, which is our DFT code's difference from it on single points at a charge of +1, each with its own elements. That is because VASP's PAW files here are lighter."}, "values": {"host_band_gap_in_HSE06_eV": 2.42, "stable_charges": [3, 2, 1, 0], "transition_levels": [{"charges": "+3/+2", "above_valence_band_eV": 0.12, "below_conduction_band_eV": 2.3}, {"charges": "+2/+1", "above_valence_band_eV": 0.54, "below_conduction_band_eV": 1.88}, {"charges": "+1/0", "above_valence_band_eV": 1.67, "below_conduction_band_eV": 0.75}], "formation_energy_with_fermi_level_at_valence_band_top_eV": {"+4": 3.3, "+3": 2.47, "+2": 2.58, "+1": 3.13, "0": 4.8, "-1": 7.6}, "formation_energy_with_fermi_level_in_mid_gap_eV": 4.34, "growth_for_these_energies": {"chemical_potentials_from_elements_at_0_K_eV": {"Re": 0.0, "Zn": 0.0}}, "unpaired_electrons": {"+3": 2, "+2": 1, "+1": 0, "0": null}, "capture_of_a_carrier": {"charge_before": 2, "captures": "electron", "zero_phonon_line_eV": 1.88, "relaxation_energy_eV": 0.21, "mean_phonon_energy_meV": 22, "huang_rhys_factor": 9.6, "classical_barrier_to_nonradiative_capture_eV": 3.34, "emission_peak_if_radiative_eV": 1.67, "emission_width_at_300_K_eV": 0.25}}, "bader_charges": {"method": "Bader's partition of r²SCAN's density in our DFT code, on VASP's structures and spins, in units of e. They are usually much smaller than formal charges.", "by_the_cell's_charge": {"+3": {"guest": 1.06, "atom_that_it_replaces": 0.84, "nearest_neighbours": [{"element": "Se", "count": 4, "mean_charge": -0.58, "in_the_perfect_crystal": -0.84}]}, "+2": {"guest": 0.96, "atom_that_it_replaces": 0.84, "nearest_neighbours": [{"element": "Se", "count": 4, "mean_charge": -0.65, "in_the_perfect_crystal": -0.84}]}, "+1": {"guest": 0.82, "atom_that_it_replaces": 0.84, "nearest_neighbours": [{"element": "Se", "count": 4, "mean_charge": -0.71, "in_the_perfect_crystal": -0.84}]}, "0": {"guest": 0.73, "atom_that_it_replaces": 0.84, "nearest_neighbours": [{"element": "Se", "count": 4, "mean_charge": -0.82, "in_the_perfect_crystal": -0.84}]}}}, "second_code": {"method": "Our DFT code repeated the stable states in r²SCAN as single points on VASP's structures and spins, with its own PAW files and its own energies of the elements. It then searched each for a lower electronic state, with the spin free and the atoms held. The structures, the band edges, any change in a larger supercell and any hydrogen-like estimate are taken from the first calculation, so those aren't checked.", "levels_above_valence_band": {"(+3/+2)": {"VASP_eV": 0.12, "dft_eV": 0.14, "difference_as_percent_of_the_gap": 0.9}, "(+2/+1)": {"VASP_eV": 0.54, "dft_eV": 0.58, "difference_as_percent_of_the_gap": 1.5}, "(+1/0)": {"VASP_eV": 1.67, "dft_eV": 1.65, "difference_as_percent_of_the_gap": -0.7}}, "formation_energy_from_the_elements_in_mid_gap": {"VASP_eV": 4.32, "dft_eV": 4.34, "difference_as_percent": 0.5}, "search_by_charge": {"+3": "It found no state more than 0.05 eV lower.", "+2": "It found no state more than 0.05 eV lower.", "+1": "It found no state more than 0.05 eV lower.", "0": "It found no state more than 0.05 eV lower."}}, "g0w0": {"method": "Our DFT code ran G₀W₀ from r²SCAN, without spin–orbit coupling, on the host's own cell, with a k-mesh of 4×4×4, and on the defect's closed shells, with the supercell's 54 sites and one k-point. A closed shell's quasiparticle gives the level with the atoms held, and our own code corrects that for the cell's size, taking its charge as a point. VASP's energy of the relaxation that follows is added where an electron leaves, and subtracted where one arrives. A level that takes several electrons at once is the mean of its steps. These levels weren't converged in the cell's size or checked against measurements, and a d or f level can depend strongly on the functional from which G₀W₀ starts.", "host's_gap_eV": 2.77, "levels": {"(+2/+1)": {"r²SCAN's_level_as_percent_of_HSE06's_gap": 22, "G₀W₀'s_level_above_its_valence_band_eV": 0.8, "as_percent_of_its_gap": 29, "steps": [{"from_charge": 1, "to_charge": 2, "G₀W₀'s_level_with_the_atoms_held_eV": 0.56, "r²SCAN's_relaxation_energy_eV": 0.26, "change_in_a_larger_supercell_eV": -0.02}]}}}}, "HSE06": {"method": {"name": "HSE06 supercell at one k-point, with the atoms relaxed from where r²SCAN left them after a search in PBEsol, and also from where the other hybrid did, and corrected for its size, with r²SCAN's changes of energy in a larger supercell of 128 atoms", "program": "Our DFT code, after the semilocal runs in VASP 6.6.1, with our own scripts for the search, the relaxations and the size correction", "known_error": "As it's run here, against 33 measured levels of 4d and 5d metals on a site (21 in Si or Ge), this method was 0.12 eV off on average, or 10% of the gap (32% at worst), and mostly too high, where guessing mid-gap is 26% off. Any that it didn't find in the gap (6) count as at its edge. That passed our mark. The tests of the method as it's run here weren't blind: the calculation, and our rules for which values count, were refined after results on those cases had been seen, though nothing was fitted to them."}, "values": {"host_band_gap_eV": 2.42, "stable_charges": [2, 1, 0], "transition_levels": [{"charges": "+2/+1", "above_valence_band_eV": 0.46, "below_conduction_band_eV": 1.96}, {"charges": "+1/0", "above_valence_band_eV": 1.48, "below_conduction_band_eV": 0.94}], "capture_of_a_carrier": {"charge_before": 2, "captures": "electron", "zero_phonon_line_eV": 1.96, "relaxation_energy_eV": 0.23, "mean_phonon_energy_meV": 23, "huang_rhys_factor": 10.1, "classical_barrier_to_nonradiative_capture_eV": 3.18, "emission_peak_if_radiative_eV": 1.73, "emission_width_at_300_K_eV": 0.27}}}, "DD-RSH-CAM": {"method": {"name": "DD-RSH-CAM supercell at one k-point, with the atoms relaxed from where r²SCAN left them after a search in PBEsol, and corrected for its size, with r²SCAN's changes of energy in a larger supercell of 128 atoms", "program": "Our DFT code, after the semilocal runs in VASP 6.6.1, with our own scripts for the search, the relaxations and the size correction", "known_error": "As it's run here, against 31 measured levels of 4d and 5d metals on a site (21 in Si or Ge), this method was 0.17 eV off on average, or 13% of the gap (32% at worst), and mostly too high, where guessing mid-gap is 25% off. Any that it didn't find in the gap (6) count as at its edge. That passed our mark. It gave no value for 2 more. The tests of the method as it's run here weren't blind: the calculation, and our rules for which values count, were refined after results on those cases had been seen, though nothing was fitted to them."}, "values": {"host_band_gap_eV": 3.08, "stable_charges": [3, 2, 1, 0], "transition_levels": [{"charges": "+3/+2", "above_valence_band_eV": 0.21, "below_conduction_band_eV": 2.87}, {"charges": "+2/+1", "above_valence_band_eV": 0.68, "below_conduction_band_eV": 2.41}, {"charges": "+1/0", "above_valence_band_eV": 1.46, "below_conduction_band_eV": 1.62}], "capture_of_a_carrier": {"charge_before": 2, "captures": "electron", "zero_phonon_line_eV": 2.41, "relaxation_energy_eV": 0.24, "mean_phonon_energy_meV": 24, "huang_rhys_factor": 10.1, "classical_barrier_to_nonradiative_capture_eV": 4.8, "emission_peak_if_radiative_eV": 2.16, "emission_width_at_300_K_eV": 0.27}}}}, "agreement": "The functionals r²SCAN, HSE06 and DD-RSH-CAM agree that this defect can turn positive (a donor level), but not on its charges: in r²SCAN and DD-RSH-CAM it is stable at a charge of +3, +2, +1 and 0; in HSE06 at +2, +1 and 0. A level counts here however deep it is, and needn't dope the crystal. Of the levels that can be compared, (+1/0) differs most: r²SCAN, HSE06 and DD-RSH-CAM put it 69%, 61% and 47% of the way up their gaps, and differ by 22% of the gap. These results aren't independent: the hybrids start from r²SCAN's structures and spins, or from each other's, and try no other charge, and r²SCAN takes HSE06's band edges.", "formation_energy_from_the_elements_in_mid_gap": {"about": "The guest comes from its element at 0 K, and any atom that it replaces returns to its own, so no compound limits their chemical potentials. The Fermi level is in the middle of HSE06's gap, and each method has its own lowest charge there. The elements have r²SCAN's structures and magnetic orders in each method, but for weak moments and moves worth under 0.05 eV, and any change that r²SCAN found in a larger supercell is added in each. Unless it's noted otherwise, the r²SCAN and rev-vdW-DF2 values are VASP's, shifted by our DFT code's difference from it on single points in r²SCAN. The HSE06 value comes from the same code and supercells as its levels, with no dispersion forces. The rev-vdW-DF2 value comes from single points in VASP on r²SCAN's structures and spins, at each charge within 0.5 eV of the lowest in r²SCAN. HSE06's and rev-vdW-DF2's formation energies haven't been checked against measurements. HSE06's value rests on elemental Re, and a hybrid is poorly suited to a metal with partly filled d bands.", "r²SCAN": {"program": "VASP, shifted towards our DFT code", "charge": 1, "energy_eV": 4.34}, "HSE06": {"program": "our DFT code", "charge": 1, "energy_eV": 4.28, "by_charge_with_fermi_level_at_valence_band_top_eV": {"+2": 2.61, "+1": 3.07, "0": 4.54}}, "rev-vdW-DF2": {"program": "VASP, shifted towards our DFT code", "charge": 1, "energy_eV": 4.38}, "agreement": {"on_the_sign": "they agree", "spread_eV": 0.1, "spread_as_percent_of_the_mean_size": 2}}, "explaining_quantities": {"about": "These are for the first supercell, and the charges that came out stable, except those whose energy is only an estimate. Each functional relaxes from the last one's structure, and stops once it's predicted to gain under 8 meV more (16 in r²SCAN, after its first step), so distances may be a few hundredths of an Å off its own minimum, or still the last one's. One k-point can split bonds that should be equal, by as much as 6% for a soft centre in a narrow gap, and so a splitting of that size doesn't show a real distortion. A guest's move off its site may be false too. Orbitals are Kohn–Sham ones at the supercell's one k-point, which misses the band edges, and count from that functional's own valence-band top with no correction for the cell's charge, so they aren't transition levels. The nearest atoms needn't all be bonded.", "host_band_edges_on_r²SCAN's_structure_with_the_mean_potentials_aligned": {"r²SCAN": {"valence_band_top_eV": 0.0, "conduction_band_bottom_eV": 1.86}, "HSE06": {"valence_band_top_eV": -0.34, "conduction_band_bottom_eV": 2.08}}, "host_static_permittivity_in_r²SCAN_principal_values": [9.5, 9.5, 9.5], "r²SCAN": {"moments_and_shares": "within VASP's atomic spheres", "nearest_atoms_of_the_replaced_atom_Å": {"Se": [2.45, 2.45, 2.46, 2.46]}, "by_charge": {"+3": {"no_atom_moved_in_this_functional": true, "nearest_atoms_Å": {"Se": [2.35, 2.36, 2.37, 2.37]}, "guest_off_its_site_Å": 0.05, "largest_move_of_a_host_atom_Å": 0.17, "the_cell's_moment_μB": 2, "moment_on_the_guest_μB": 1.38, "highest_filled_orbital": {"eV": -0.23, "percent_on_the_guest": 6}, "lowest_empty_orbital": {"eV": 0.59, "percent_on_the_guest": 65}}, "+2": {"nearest_atoms_Å": {"Se": [2.4, 2.41, 2.41, 2.41]}, "guest_off_its_site_Å": 0.05, "largest_move_of_a_host_atom_Å": 0.12, "the_cell's_moment_μB": 1, "moment_on_the_guest_μB": 0.74, "highest_filled_orbital": {"eV": 0.4, "percent_on_the_guest": 66}, "lowest_empty_orbital": {"eV": 0.77, "percent_on_the_guest": 69}}, "+1": {"nearest_atoms_Å": {"Se": [2.43, 2.43, 2.44, 2.44]}, "guest_off_its_site_Å": 0.04, "largest_move_of_a_host_atom_Å": 0.06, "the_cell's_moment_μB": 0, "highest_filled_orbital": {"eV": 0.63, "percent_on_the_guest": 70}, "lowest_empty_orbital": {"eV": 1.77, "percent_on_the_guest": 66}}, "0": {"is_settled": false, "nearest_atoms_Å": {"Se": [2.57, 2.57, 2.58, 2.58]}, "guest_off_its_site_Å": 0.02, "largest_move_of_a_host_atom_Å": 0.13, "the_cell's_moment_μB": 5, "moment_on_the_guest_μB": 3.74, "highest_filled_orbital": {"eV": 1.03, "percent_on_the_guest": 55}, "lowest_empty_orbital": {"eV": 2.43, "percent_on_the_guest": 81}}}}, "HSE06": {"moments_and_shares": "Hirshfeld's and Voronoi's, in our DFT code", "nearest_atoms_of_the_replaced_atom_Å": {"Se": [2.45, 2.45, 2.46, 2.46]}, "by_charge": {"+2": {"nearest_atoms_Å": {"Se": [2.39, 2.39, 2.39, 2.39]}, "guest_off_its_site_Å": 0.05, "largest_move_of_a_host_atom_Å": 0.12, "the_cell's_moment_μB": 1, "moment_on_the_guest_μB": 0.72, "highest_filled_orbital": {"eV": 0.23, "percent_on_the_guest": 46}, "lowest_empty_orbital": {"eV": 1.43, "percent_on_the_guest": 56}}, "+1": {"nearest_atoms_Å": {"Se": [2.41, 2.41, 2.42, 2.42]}, "guest_off_its_site_Å": 0.04, "largest_move_of_a_host_atom_Å": 0.06, "the_cell's_moment_μB": 0, "highest_filled_orbital": {"eV": 0.49, "percent_on_the_guest": 52}, "lowest_empty_orbital": {"eV": 2.45, "percent_on_the_guest": 48}}, "0": {"nearest_atoms_Å": {"Se": [2.55, 2.55, 2.55, 2.55]}, "guest_off_its_site_Å": 0.02, "largest_move_of_a_host_atom_Å": 0.1, "the_cell's_moment_μB": 5, "moment_on_the_guest_μB": 3.83, "highest_filled_orbital": {"eV": 0.99, "percent_on_the_guest": 42}, "lowest_empty_orbital": {"eV": 3.19, "percent_on_the_guest": 62}}}}, "DD-RSH-CAM": {"moments_and_shares": "Hirshfeld's and Voronoi's, in our DFT code", "nearest_atoms_of_the_replaced_atom_Å": {"Se": [2.45, 2.45, 2.46, 2.46]}, "by_charge": {"+3": {"nearest_atoms_Å": {"Se": [2.34, 2.35, 2.36, 2.36]}, "guest_off_its_site_Å": 0.05, "largest_move_of_a_host_atom_Å": 0.17, "the_cell's_moment_μB": 2, "moment_on_the_guest_μB": 1.42, "highest_filled_orbital": {"eV": -0.28, "percent_on_the_guest": 2}, "lowest_empty_orbital": {"eV": 1.76, "percent_on_the_guest": 52}}, "+2": {"nearest_atoms_Å": {"Se": [2.38, 2.38, 2.38, 2.39]}, "guest_off_its_site_Å": 0.05, "largest_move_of_a_host_atom_Å": 0.11, "the_cell's_moment_μB": 1, "moment_on_the_guest_μB": 0.76, "highest_filled_orbital": {"eV": 0.17, "percent_on_the_guest": 43}, "lowest_empty_orbital": {"eV": 1.97, "percent_on_the_guest": 56}}, "+1": {"nearest_atoms_Å": {"Se": [2.41, 2.41, 2.42, 2.42]}, "guest_off_its_site_Å": 0.04, "largest_move_of_a_host_atom_Å": 0.06, "the_cell's_moment_μB": 0, "highest_filled_orbital": {"eV": 0.4, "percent_on_the_guest": 49}, "lowest_empty_orbital": {"eV": 3.0, "percent_on_the_guest": 48}}, "0": {"nearest_atoms_Å": {"Se": [2.55, 2.55, 2.55, 2.55]}, "guest_off_its_site_Å": 0.02, "largest_move_of_a_host_atom_Å": 0.11, "the_cell's_moment_μB": 5, "moment_on_the_guest_μB": 3.92, "highest_filled_orbital": {"eV": 0.92, "percent_on_the_guest": 38}, "lowest_empty_orbital": {"eV": 3.9, "percent_on_the_guest": 58}}}}}, "structure": {"host": {"relaxed_in": "r²SCAN", "relaxed_by": "our DFT code", "cell": {"a": 5.667}, "sites": [["Zn", "4a", 0, 0, 0], ["Se", "4c", 0.25, 0.25, 0.25]], "starting_structure": "a measured one from the Crystallography Open Database"}, "defect_in_r²SCAN": {"supercell_vectors_Å": [[-8.5, 0.0, 8.5], [0.0, 8.5, 8.5], [-8.5, 8.5, 0.0]], "the_16_nearest_atoms_from_the_guest_by_charge_Å": {"+3": [["Se", -1.34, 1.4, -1.34], ["Se", 1.34, 1.41, 1.33], ["Se", -1.4, -1.33, 1.38], ["Se", 1.39, -1.33, -1.4], ["Zn", 2.9, -2.85, 0.09], ["Zn", 0.08, -2.85, 2.9], ["Zn", -2.91, -2.85, -0.1], ["Zn", -0.1, -2.85, -2.91], ["Zn", 2.9, -0.04, 2.9], ["Zn", -2.91, 0.15, 2.9], ["Zn", 2.9, 0.16, -2.92], ["Zn", -2.92, -0.04, -2.92], ["Zn", 2.91, 2.97, -0.12], ["Zn", -0.12, 2.97, 2.91], ["Zn", 0.11, 2.98, -2.93], ["Zn", -2.93, 2.98, 0.11]], "+2": [["Se", -1.38, 1.42, -1.36], ["Se", 1.38, 1.43, 1.36], ["Se", 1.42, -1.36, -1.39], ["Se", -1.44, -1.36, 1.38], ["Zn", 0.06, -2.83, 2.88], ["Zn", 2.88, -2.84, 0.06], ["Zn", -0.07, -2.83, -2.89], ["Zn", -2.89, -2.84, -0.07], ["Zn", 2.87, -0.01, 2.88], ["Zn", 2.88, 0.12, -2.89], ["Zn", -2.89, 0.12, 2.88], ["Zn", -2.89, -0.01, -2.89], ["Zn", 2.87, 2.93, -0.08], ["Zn", -2.88, 2.93, 0.07], ["Zn", -0.09, 2.94, 2.89], ["Zn", 0.08, 2.94, -2.9]], "+1": [["Se", 1.41, -1.39, -1.4], ["Se", 1.39, 1.43, 1.4], ["Se", -1.41, -1.39, 1.42], ["Se", -1.41, 1.43, -1.39], ["Zn", -0.05, -2.82, -2.86], ["Zn", 2.86, -2.83, 0.04], ["Zn", -2.87, -2.82, -0.04], ["Zn", 0.03, -2.83, 2.87], ["Zn", 2.85, 0.07, -2.86], ["Zn", 2.86, 0.0, 2.87], ["Zn", -2.87, 0.07, 2.86], ["Zn", -2.87, 0.0, -2.86], ["Zn", 2.85, 2.89, -0.04], ["Zn", 0.03, 2.89, -2.85], ["Zn", -0.05, 2.9, 2.86], ["Zn", -2.87, 2.9, 0.05]], "0, not settled": [["Se", 1.48, 1.5, 1.48], ["Se", -1.49, 1.49, -1.48], ["Se", 1.49, -1.48, -1.5], ["Se", -1.5, -1.48, 1.49], ["Zn", 2.85, -2.84, 0.01], ["Zn", 0.01, -2.84, 2.85], ["Zn", -0.02, -2.84, -2.86], ["Zn", -2.86, -2.84, -0.02], ["Zn", 2.85, 0.01, 2.85], ["Zn", 2.85, 0.03, -2.86], ["Zn", -2.86, 0.03, 2.85], ["Zn", -2.86, 0.01, -2.86], ["Zn", 2.85, 2.87, -0.01], ["Zn", -0.02, 2.87, 2.85], ["Zn", 0.0, 2.87, -2.86], ["Zn", -2.86, 2.87, 0.0]]}}}, "notes": {"on all the methods": ["Charges from +5 to −3 were calculated, in a supercell of 54 atoms whose images lie 12.0 Å apart. There, at one mean-value k-point, away from Γ, VASP relaxed 62 defect structures with PBEsol, and then, with r²SCAN, the best at each charge that the defect held. A relaxation stops, often at its first step in the second functional, once it is predicted to gain under 4 meV more in the first or 8 meV in the second (16 after its first step), and that gain is counted. One that runs out of steps may have up to 50 meV left. The size correction (after Kumagai and Oba) uses a static permittivity of 9.5. Of the structures in PBEsol, 20 began from random distortions, at charges of +3, +2, +1, 0 and −1. Where PBEsol left other forms near the best there, the lowest few were relaxed in r²SCAN too. Last, one in PBEsol began from the best structure of a nearby charge. That stage found no clearly lower state that is counted. Its best at +5 was so far from stable in PBEsol that it was taken no further.", "Only the nearest neighbours are listed, so longer bonds may be left out.", "Every value leaves out spin–orbit coupling, which in r²SCAN narrows the host's gap by 0.12 eV (7%). It is strong in the 5d shell of Re, so any level or spin that involves that shell is less sure.", "The host was relaxed with its symmetry kept. On a coarser k-mesh that both codes took, VASP's gap with the supercell's PAW files differs from our DFT code's in HSE06 by −0.020 eV (−0.8%), and in DD-RSH-CAM by −0.033 eV (−1.1%).", "DD-RSH-CAM's share of exact exchange comes from the electronic permittivity in r²SCAN, and wasn't made self-consistent. Fitted to the screening in the random-phase approximation on r²SCAN's bands, its inverse range is 1.23 Å⁻¹.", "The search can still miss a lower structure. In 91 settled defects of a random sample, twelve further random starting structures at each charge that they held lowered the least energy at some Fermi level by over 0.1 eV in 11, in r²SCAN's first supercell. The median of those falls was 0.4 eV (17% of the gap), and the largest 1.9 eV. Counting unstable charges too, 27 of 424 states fell by over 0.1 eV. This record's values include no such further random structures.", "To scale any error here, 0.1 eV is 4.1% of this crystal's gap in HSE06. The tests and other runs of ours that the methods' notes cite mostly used earlier builds of the programs."], "on r²SCAN": ["Aligned by the mean electrostatic potential, HSE06's valence-band top lies 0.34 eV below r²SCAN's, and its conduction-band bottom 0.22 eV above r²SCAN's, whose gap is 1.86 eV with the supercell's settings. Unless it is said below, a deep level stays put while those edges move, so its depth changes by that edge's shift.", "With r²SCAN, VASP also relaxed the states that are stable or nearly so in a larger supercell, of 128 atoms whose images lie 16.0 Å apart, and corrected them likewise. That changed their energies by −0.01 eV at +3, +0.03 eV at +2, +0.01 eV at +1, −0.02 eV at 0 and +0.11 eV at 0 with the electron trapped. The results include those changes, while the structures and the relaxation that follows a capture are the first cell's. Any other charge takes the change of the nearest one that was repeated without a trapped carrier. Counting from the valence-band top, the first cell alone gave (+3/+2) at 0.07 eV; (+2/+1) at 0.56 eV; (+1/0) at 1.70 eV.", "No negative state was found to be stable in the gap (though the crossing (0/−1) lies only 0.38 eV inside the conduction band).", "At a charge of +3, with two unpaired electrons and 79% of the atoms' spin on one Re, it has 4 Se at 2.37 Å, where Zn had 4 Se at 2.45 Å. At a charge of +2, with one unpaired electron and 82% of the atoms' spin on one Re, it has 4 Se at 2.41 Å, where Zn had 4 Se at 2.45 Å. At a charge of +1, it has 4 Se at 2.43 Å, where Zn had 4 Se at 2.45 Å. At a charge of 0, with five unpaired electrons and 90% of the atoms' spin on one Re, it has 4 Se at 2.58 Å, where Zn had 4 Se at 2.45 Å.", "At a charge of +2 the defect can capture an electron from the conduction-band bottom, which frees 1.88 eV. The atoms then move, by 1.6 amu^½ Å in mass-weighted distance, and give 0.21 eV to phonons, so the emission peaks at 1.67 eV. Of that relaxation, 0.07 eV is the correction for the cell's size, mostly for the ions' polarisation beyond it. The motion and its forces are only those within the cell. By the forces that set off that motion, the phonons' mean energy is 22 meV, and so the Huang–Rhys factor is 9.6. That makes the band 0.16 eV wide at half its height in the cold, and 0.25 eV at 300 K. The two states' parabolas cross 3.3 eV up, which is the classical barrier to capture without light. Any error in HSE06's gap passes into these energies. Stiff modes rule the phonons' mean energy, so the Huang–Rhys factor is a lower bound. This isn't the light of a transition within Re's own d or f shells, which wasn't calculated. In our tests of an earlier version of this method in GaN, emission peaks were 0.15 to 0.9 eV too low, or 4 to 26% of its gap.", "Where Re has a partly filled d or f shell, its levels are less sure, since r²SCAN misplaces such a shell. The spin isn't settled, since in the first supercell, with one unpaired electron the charge of 0 lies only about 0.08 eV higher than with five. That near the valence-band top, and at so high a charge, (+3/+2) may not lie in the gap at all, given the error of the correction for the cell's size.", "With the Fermi level at the valence-band top, the formation energy is 11.05 eV at a charge of −2 and 14.93 eV at −3. By these runs those charges are never stable, and in a larger cell the defect may not keep them.", "At a charge of +4, where it isn't stable, the last carriers may be the band's own, which only so small a cell holds near the defect. The size correction reaches 2.8 eV in the first supercell, so the energy at a charge of +4 and +3 is less sure. The level (+3/+2) lies inside r²SCAN's own valence band, and would leave the gap if it moved with that edge to HSE06's. HSE06 often makes so wide a gap too narrow, by a few tenths of an eV or, in the widest, by over 2 eV, so levels may lie further from one edge or both than is given, and one just inside the true gap may be missed. The edges' error also passes into the formation energies of charged states, and of those with a shallow or localised carrier.", "The formation energies count from the elements at 0 K, and not from a real growth, since a compound that limits that is held out so that predictions can be checked on it. So they don't tell how readily the defect forms, and may be below zero."], "on HSE06": ["Our DFT code then relaxed the perfect cell and 15 of the defect's structures in HSE06, on the same lattice. The perfect cell's atoms hardly moved. The valence-band top is the perfect cell's highest level, moved by HSE06's step from its k-point to the true top, and the gap of 2.4 eV is HSE06's by our DFT code.", "At each structure's end our DFT code searched for a lower electronic state, with the net spin free. The atoms were held in that search, so it can miss a state that is lower only once they have moved. At a charge of −3 the state that counts is that search's, with opposed moments and no net spin, and lies 0.03 eV below the state with two unpaired electrons from which the search began, which is part of its gain on relaxing.", "At a charge of −1 the defect was also relaxed from the structure and spin that it has in DD-RSH-CAM, which gave the state that counts, whose gain on relaxing is from there.", "With r²SCAN, VASP also relaxed the states that are stable or nearly so in a larger supercell, of 128 atoms whose images lie 16.0 Å apart, and corrected them likewise. That changed their energies by −0.01 eV at +3, +0.03 eV at +2, +0.01 eV at +1 and −0.02 eV at 0. HSE06 wasn't run in that cell, and its energies at those charges are given the same changes. Any other charge takes the change of the nearest one that was repeated without a trapped carrier. Where its own electron is spread and not trapped, that state takes the change of the one without it.", "As the Fermi level rises through the gap, the defect's charge goes from +2 to +1, then 0. (+2/+1) lies 0.46 eV above the valence-band top and 1.96 eV below the conduction-band bottom. (+1/0) lies 1.48 eV above the valence-band top and 0.94 eV below the conduction-band bottom. No negative state was found to be stable in the gap.", "Counting from the valence-band top, the study from r²SCAN's energies, in the same gap, has (+3/+2) at 0.12 eV; (+2/+1) at 0.54 eV; (+1/0) at 1.67 eV.", "At a charge of +2, with one unpaired electron and 71% of the atoms' spin on one Re, it has 4 Se at 2.39 Å, where Zn had 4 Se at 2.45 Å. At a charge of +1, it has 4 Se at 2.41 Å, where Zn had 4 Se at 2.45 Å. At a charge of 0, with five unpaired electrons and 77% of the atoms' spin on one Re, it has 4 Se at 2.55 Å, where Zn had 4 Se at 2.45 Å.", "The defect's own relaxation in HSE06 gained 0.04 eV at +4, 0.01 eV at +3, 0.01 eV at +2, 0.02 eV at +1, 0.01 eV at 0, 0.01 eV at −1, 0.04 eV at −2 and 0.05 eV at −3.", "At a charge of +2 the defect can capture an electron from the conduction-band bottom, which frees 1.96 eV. The atoms then move, by 1.8 amu^½ Å in mass-weighted distance, and give 0.23 eV to phonons, so the emission peaks at 1.73 eV. Of that relaxation, 0.07 eV is the correction for the cell's size, mostly for the ions' polarisation beyond it. The motion and its forces are only those within the cell. By the forces that set off that motion, the phonons' mean energy is 23 meV, and so the Huang–Rhys factor is 10. That makes the band 0.17 eV wide at half its height in the cold, and 0.27 eV at 300 K. The two states' parabolas cross 3.2 eV up, which is the classical barrier to capture without light. Any error in HSE06's gap passes into these energies. Stiff modes rule the phonons' mean energy, so the Huang–Rhys factor is a lower bound. This isn't the light of a transition within Re's own d or f shells, which wasn't calculated. This hybrid's light, as it's calculated here, wasn't checked against measurement.", "Where Re has a partly filled d or f shell, its levels are less sure, since its starting structures and spins come from semilocal functionals, and a hybrid too can misplace such a shell.", "HSE06 often makes so wide a gap too narrow, by a few tenths of an eV or, in the widest, by over 2 eV, so levels may lie further from one edge or both than is given, and one just inside the true gap may be missed."], "on DD-RSH-CAM": ["Our DFT code then relaxed the perfect cell and 14 of the defect's structures in DD-RSH-CAM, on the same lattice. The perfect cell's atoms hardly moved. The valence-band top is the perfect cell's highest level, moved by DD-RSH-CAM's step from its k-point to the true top, and the gap of 3.1 eV is DD-RSH-CAM's by our DFT code. DD-RSH-CAM's share of exact exchange falls from 100% at short range to 16% at long range, which is the inverse of the crystal's electronic permittivity, and is half way between at 0.4 Å.", "At each structure's end our DFT code searched for a lower electronic state, with the net spin free. The atoms were held in that search, so it can miss a state that is lower only once they have moved. At a charge of −1 the state that counts is that search's, with four unpaired electrons, and lies 0.27 eV below the state with two unpaired electrons from which the search began, which is part of its gain on relaxing.", "With r²SCAN, VASP also relaxed the states that are stable or nearly so in a larger supercell, of 128 atoms whose images lie 16.0 Å apart, and corrected them likewise. That changed their energies by −0.01 eV at +3, +0.03 eV at +2, +0.01 eV at +1 and −0.02 eV at 0. DD-RSH-CAM wasn't run in that cell, and its energies at those charges are given the same changes. Any other charge takes the change of the nearest one that was repeated without a trapped carrier. Where its own electron is spread and not trapped, that state takes the change of the one without it.", "As the Fermi level rises through the gap, the defect's charge goes from +3 to +2, then +1, then 0. (+3/+2) lies 0.21 eV above the valence-band top and 2.87 eV below the conduction-band bottom. (+2/+1) lies 0.68 eV above the valence-band top and 2.41 eV below the conduction-band bottom. (+1/0) lies 1.46 eV above the valence-band top and 1.62 eV below the conduction-band bottom. No negative state was found to be stable in the gap (though the crossing (0/−1) lies only 0.35 eV inside the conduction band).", "Counting from the valence-band top, the study from r²SCAN's energies, in HSE06's gap of 2.4 eV, has (+3/+2) at 0.12 eV; (+2/+1) at 0.54 eV; (+1/0) at 1.67 eV. That puts (+3/+2) 2.30 eV, (+2/+1) 1.88 eV and (+1/0) 0.75 eV below HSE06's conduction-band bottom.", "At a charge of +3, with two unpaired electrons and 70% of the atoms' spin on one Re, it has 4 Se at 2.35 Å, where Zn had 4 Se at 2.45 Å. At a charge of +2, with one unpaired electron and 75% of the atoms' spin on one Re, it has 4 Se at 2.38 Å, where Zn had 4 Se at 2.45 Å. At a charge of +1, it has 4 Se at 2.41 Å, where Zn had 4 Se at 2.45 Å. At a charge of 0, with five unpaired electrons and 78% of the atoms' spin on one Re, it has 4 Se at 2.55 Å, where Zn had 4 Se at 2.45 Å.", "In DD-RSH-CAM some of the charge is in a band at a charge of −3, so that state is left out.", "The defect's own relaxation in DD-RSH-CAM gained 0.04 eV at +4, 0.01 eV at +3, 0.03 eV at +2, 0.03 eV at +1, 0.01 eV at 0, 0.28 eV at −1 and 0.08 eV at −2.", "At a charge of +2 the defect can capture an electron from the conduction-band bottom, which frees 2.41 eV. The atoms then move, by 1.7 amu^½ Å in mass-weighted distance, and give 0.24 eV to phonons, so the emission peaks at 2.16 eV. Of that relaxation, 0.08 eV is the correction for the cell's size, mostly for the ions' polarisation beyond it. The motion and its forces are only those within the cell. By the forces that set off that motion, the phonons' mean energy is 24 meV, and so the Huang–Rhys factor is 10. That makes the band 0.18 eV wide at half its height in the cold, and 0.27 eV at 300 K. The two states' parabolas cross 4.8 eV up, which is the classical barrier to capture without light. Any error in DD-RSH-CAM's gap passes into these energies. Stiff modes rule the phonons' mean energy, so the Huang–Rhys factor is a lower bound. This isn't the light of a transition within Re's own d or f shells, which wasn't calculated. This hybrid's light, as it's calculated here, wasn't checked against measurement.", "Where Re has a partly filled d or f shell, its levels are less sure, since its starting structures and spins come from semilocal functionals, and a hybrid too can misplace such a shell. That near the valence-band top, and at so high a charge, (+3/+2) may not lie in the gap at all, given the error of the correction for the cell's size."]}, "run_times": ["HSE06 single point, with a search for lower states, in our DFT code (54 atoms): 17 s on one H100.", "HSE06 relaxation, with a search for lower states, in our DFT code (54 atoms): 15 s on one H200.", "HSE06 band edges of the host in our DFT code (2 atoms): 7 s on 16 vCPUs (AMD EPYC).", "HSE06 relaxation, with a search for lower states, in our DFT code, 15 runs (54 atoms): 474 to 2,532 s each on 8 vCPUs (AMD EPYC, Intel Xeon).", "DD-RSH-CAM single point, with a search for lower states, in our DFT code (54 atoms): 27 s on one H200.", "DD-RSH-CAM relaxation, with a search for lower states, in our DFT code (54 atoms): 15 s on one H200.", "DD-RSH-CAM band edges of the host in our DFT code (2 atoms): 10 s on 16 vCPUs (AMD EPYC).", "DD-RSH-CAM relaxation, with a search for lower states, in our DFT code, 14 runs (54 atoms): 1,028 to 7,194 s each on 8 vCPUs (AMD EPYC, Intel Xeon).", "HSE06 single point, with a search for lower states, in our DFT code (54 atoms): 179 s on 8 vCPUs (Intel Xeon).", "DD-RSH-CAM single point, with a search for lower states, in our DFT code (54 atoms): 384 s on 8 vCPUs (Intel Xeon).", "HSE06 single point of a reference in our DFT code, 2 runs (2 atoms): 20 to 24 s each on 8 vCPUs (AMD EPYC).", "r²SCAN single point, with a search for lower states, in our DFT code, 5 runs (54 atoms): 35 to 340 s each on 8 vCPUs (AMD EPYC, Intel Xeon).", "r²SCAN single point of a reference in our DFT code, 2 runs (2 atoms): 4 to 17 s each on 8 vCPUs (AMD EPYC, Intel Xeon).", "G₀W₀ of the host in our DFT code (2 atoms): 6 s on 16 vCPUs (AMD EPYC).", "G₀W₀ of a doped supercell in our DFT code (54 atoms): 176 s on 16 vCPUs (Intel Xeon)."]}